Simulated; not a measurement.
{"formula": "Tl4O3", "space_group": "P2_1/m", "property": "relaxed structure and formation energy", "method": {"name": "r²SCAN+rVV10", "program": "our DFT code", "known_error": "On crystals of molecules or chains in our tests, it missed measured formation enthalpies by 0.07 eV per atom and volumes by 3% on average. Its competing phases and elements may have used any of our builds. Put on one zero, their energies agreed within 0.13 meV per atom in nine of ten, but about one magnetic run in fifty ended in another state."}, "notes": ["A learned potential took the relaxation's first steps, and DFT finished it. No distortion of lower symmetry was looked for, except any that an order of spins or orbitals brings, so the crystal may be unstable against one.", "The values with spin–orbit coupling rest on a further run, with no atom moved. All the others leave it out. In our tests on six compounds, our DFT code and VASP differed by 0.01 eV per atom on average in the coupling's effect on the formation energy.", "The hull is built from a list of measured and predicted phases of these elements, in the same method. Most of those were relaxed by a learned potential and then loosely by DFT, which in a few left the potential's cell as it was.", "Without spin–orbit coupling, which lowers free atoms of Tl, Pb, Bi and Po, the cohesive energy is too high.", "A label such as Tl1 counts that element's sites, in the structure's order.", "The formation energy is relative to hcp Tl and O₂ molecules.", "Our list of phases has no other structure of this formula, so none was compared."], "caution": "Some of these results are doubtful; see the notes after them.", "values": {"formation_energy_eV_per_atom": -0.764, "energy_above_hull_meV_per_atom": 0, "cohesive_energy_eV_per_atom": 3.33, "band_gap_eV": 0.91, "gap_is_direct": false, "least_direct_gap_eV": 1.13, "density_g_per_cm3": 10.65, "volume_Å3_per_atom": 19.29, "magnetic_order": "none", "formation_energy_with_spin_orbit_eV_per_atom": -0.695, "band_gap_with_spin_orbit_eV": 0.85, "least_direct_gap_with_spin_orbit_eV": 1.07, "dimensions_of_bonding": 1, "is_polar": false, "nearest_neighbours_Å": {"Tl–O": 2.23}, "neighbours": {"Tl1": "6 O at 2.23 to 2.35 Å [TlO₆ octahedron, angles 83 to 98°]", "Tl2 and Tl4": "3 O at 2.49 to 2.65 Å [TlO₃ trigonal pyramid]", "Tl3": "5 O (1 at 2.40, 2 at 2.80 and 2 at 2.91 Å)", "O1": "6 Tl at 2.28 to 2.80 Å", "O2": "6 Tl at 2.30 to 2.91 Å", "O3": "5 Tl (1 at 2.23, 2 at 2.49 and 2 at 2.51 Å)"}, "shortest_distances_of_other_pairs_Å": {"Tl–Tl": 3.42}, "lowest_mixture_of_other_formulas": [{"formula": "Tl2O", "space_group": "R-3m", "share_of_atoms": 0.643, "formation_energy_eV_per_atom": -0.68, "structure_is_from": "the Materials Project"}, {"formula": "Tl2O3", "space_group": "Ia-3", "share_of_atoms": 0.357, "formation_energy_eV_per_atom": -0.844, "structure_is_from": "the Materials Project"}], "energy_above_that_mixture_meV_per_atom": -25}, "structure": {"cell": {"a": 7.572, "b": 3.473, "c": 10.874, "beta": 109.25}, "sites": [["Tl", "2e", 0.075, 0.25, 0.3912], ["Tl", "2e", 0.2763, 0.25, 0.8671], ["Tl", "2e", 0.5663, 0.25, 0.3668], ["Tl", "2e", 0.8044, 0.25, 0.8552], ["O", "2e", 0.1354, 0.25, 0.6111], ["O", "2e", 0.7213, 0.25, 0.5984], ["O", "2e", 0.9767, 0.25, 0.174]], "relaxed_in": "r²SCAN+rVV10", "before_relaxation": {"source": "a calculated one from the Materials Project", "space_group": "P2_1/m", "cell": {"a": 7.747, "b": 3.503, "c": 11.065, "beta": 109.25}, "sites": [["Tl", "2e", 0.0716, 0.25, 0.3918], ["Tl", "2e", 0.2689, 0.25, 0.8651], ["Tl", "2e", 0.5777, 0.25, 0.3721], ["Tl", "2e", 0.8037, 0.25, 0.846], ["O", "2e", 0.1371, 0.25, 0.6089], ["O", "2e", 0.7317, 0.25, 0.5999], ["O", "2e", 0.9767, 0.25, 0.1783]]}}, "notes_on_the_results": {"notes": ["Through its 6 O, Tl1 shares edges with 12 Tl, and corners with 5 Tl (Tl–O–Tl 165 to 170°). Through their 3 O, Tl2 and Tl4 each share edges with 3 Tl, and corners with 7 Tl (Tl–O–Tl 78 to 168°). Through its 5 O, Tl3 shares edges with 8 Tl, and corners with 9 Tl (Tl–O–Tl 78 to 170°).", "The strongest bonds, judged by their lengths, form chains, and the shortest contact between those is Tl–O at 2.91 Å.", "The relaxed crystal is itself among the listed phases, one from the Materials Project, and the Materials Project or the COD lists a sample in its space group.", "No moments survive from a start with parallel spins.", "The band gap is indirect, from a point near k = (0.5, 0.17, −0.5) to a point near k = (0.15, 0, −0.31). The least direct gap lies at a point near k = (0.15, 0, −0.31). Here k is in the reciprocal axes of the conventional cell.", "At its size, the gap in r²SCAN+rVV10 is typically 20 to 40% too narrow, by our tests, and can be under half the real one."]}, "run_times": {"relaxation_and_ground_state": ["Our DFT code, r²SCAN+rVV10 single point, 2 runs (14 atoms): 7 s (24 k-points) and 15 s (36 k-points, spin-polarised) on 4 vCPUs (AMD EPYC).", "Our DFT code, r²SCAN+rVV10 relaxation, 2 runs (14 atoms): 8 s (144 k-points, 2 steps) and 12 s (36 k-points, 10 steps) on 16 vCPUs (AMD EPYC).", "Our DFT code, r²SCAN+rVV10 single point with band energies, 3 runs (14 atoms, 36 k-points): from 8 s (bands at 58 k-points) to 11 s (bands at 49 k-points) on 16 vCPUs (AMD EPYC), summing to 28 s.", "Our DFT code, r²SCAN+rVV10+SOC single point with band energies (14 atoms, 24 k-points, bands at 14 k-points): 11 s on 16 vCPUs (AMD EPYC).", "Together these used 17 vCPU-minutes."]}}